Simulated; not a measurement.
{"formula": "KReF6", "space_group": "R-3m", "property": "relaxed structure and formation energy", "method": {"name": "r²SCAN", "program": "dft", "known_error": "On oxides and halides in our tests, it missed measured formation enthalpies by 0.07 eV per atom and volumes by 1% on average. Its competing phases and elements may have used any of our builds. Put on one zero, their energies agreed within 0.13 meV per atom in nine of ten, but about one magnetic run in fifty ended in another state."}, "notes": ["A learned potential took the relaxation's first steps, and DFT finished it. No distortion of lower symmetry was looked for, except any that an order of spins or orbitals brings, so the crystal may be unstable against one.", "The values with spin–orbit coupling rest on a further run, with no atom moved and the spins started along c. All the others leave it out.", "The hull is built from a list of measured and predicted phases of these elements, in the same method. Most of those were relaxed by a learned potential and then loosely by DFT, which in a few left the potential's cell as it was.", "In our tests the cohesive energies of 22 transition metals missed by 0.4 eV per atom on average, and a compound carries its elements' errors in proportion.", "The formation energy is relative to bcc K, hcp Re and F₂ molecules.", "Our list of phases has no other structure of this formula, so none was compared.", "The magnetic orders were compared without spin–orbit coupling, which is strong on Re, and can change which is lowest.", "r²SCAN can choose the wrong magnetic order, or give one to a crystal that really has none."], "caution": "Some of these results are doubtful; see the notes after them.", "values": {"formation_energy_eV_per_atom": -2.63, "energy_above_hull_meV_per_atom": 0, "cohesive_energy_eV_per_atom": 4.34, "band_gap_eV": 0.31, "gap_is_direct": true, "least_direct_gap_eV": 0.31, "density_g_per_cm3": 4.63, "volume_Å3_per_atom": 15.22, "magnetic_order": "ferromagnetic", "kind_of_order_is_decided_in_this_method": false, "net_moment_μB_per_formula_unit": 2.0, "formation_energy_with_spin_orbit_eV_per_atom": -2.628, "band_gap_with_spin_orbit_eV": 0.35, "dimensions_of_bonding": 3, "is_polar": false, "nearest_neighbours_Å": {"Re–F": 1.89, "K–F": 2.84}, "neighbours": {"K": "12 F (6 at 2.84 and 6 at 2.99 Å)", "Re": "6 F at 1.89 Å [ReF₆ octahedron]", "F": "1 Re at 1.89 Å and 2 K at 2.84 and 2.99 Å"}, "shortest_distances_of_other_pairs_Å": {"K–Re": 3.71}, "lowest_mixture_of_other_formulas": [{"formula": "K2ReF7", "space_group": "P2_1/c", "share_of_atoms": 0.625, "formation_energy_eV_per_atom": -2.771, "structure_is_by_analogy": true}, {"formula": "ReF6", "space_group": "Pnma", "share_of_atoms": 0.219, "formation_energy_eV_per_atom": -2.344, "structure_is_from": "the Materials Project"}, {"formula": "ReF4", "space_group": "P-1", "share_of_atoms": 0.156, "formation_energy_eV_per_atom": -2.279, "structure_is_from": "our own calculations"}], "energy_above_that_mixture_meV_per_atom": -29}, "structure": {"cell": {"a": 7.534, "c": 7.429}, "sites": [["K", "3a", 0, 0, 0], ["Re", "3b", 0, 0, 0.5], ["F", "18h", 0.1161, 0.8839, 0.6523]], "relaxed_in": "r²SCAN", "before_relaxation": {"source": "a calculated one from the Alexandria database", "space_group": "R-3m", "cell": {"a": 7.701, "c": 7.624}, "sites": [["K", "3a", 0, 0, 0], ["Re", "3b", 0, 0, 0.5], ["F", "18h", 0.1162, 0.8838, 0.6485]]}}, "notes_on_the_results": {"notes": ["Another state ties with parallel spins, which are shown by convention.", "The relaxed crystal is itself among the listed phases, one built by analogy with a form of KOsF₆.", "The magnetic order is undecided, since the lowest states are too close to rank with confidence.", "A distortion to a lower symmetry strains the crystal by up to 2.2% and shifts atoms by up to 0.03 Å, which is averaged out in the structure that is given.", "The band gap is direct, at the zone-boundary point k = (0.5, 0.5, 0). Both edges of the gap belong to the majority spin. Here k is in the reciprocal axes of the conventional cell.", "Spin–orbit coupling changes the gap by at most a third, and on average narrows the direct gaps by under a third of the least one, so the bands are taken not to be inverted by it.", "Without a U, the gap in r²SCAN of a compound with moments on an open d shell can be several times too narrow."]}, "run_times": {"relaxation_and_ground_state": ["The learned potential PET-MAD, first guess at the structure, which DFT may not use (8 atoms): 16 s on 4 vCPUs (AMD EPYC).", "r²SCAN single point, 5 runs (spin-polarised): from 11 s (8 atoms, 5×5×5 k-mesh, light settings) to 36 s (16 atoms, 80 k-points, light settings) on 4 vCPUs (Intel Xeon), summing to 97 s.", "r²SCAN single point, 2 runs (spin-polarised): 9 s (32 atoms, 49 k-points, light settings) and 29 s (8 atoms, 10×10×10 k-mesh) on 16 vCPUs (Intel Xeon).", "r²SCAN relaxation (8 atoms, 320 k-points, spin-polarised, 4 steps): 42 s on 16 vCPUs (Intel Xeon).", "r²SCAN single point, 3 runs (8 atoms, light settings): from 11 s (160 k-points) to 17 s (5×5×5 k-mesh, spin-polarised) on 4 vCPUs (Intel Xeon), summing to 39 s.", "r²SCAN single point, 7 runs (spin-polarised): from 5 s (16 atoms, 80 k-points, light settings) to 31 s (16 atoms, 160 k-points) on 16 vCPUs, summing to 91 s.", "r²SCAN relaxation, 3 runs (spin-polarised): from 17 s (16 atoms, 75 k-points, 7 steps) to 48 s (16 atoms, 80 k-points, 14 steps) on 16 vCPUs (Intel Xeon), summing to 98 s.", "r²SCAN single point with band energies, 2 runs (8 atoms, 360 k-points, spin-polarised): 7 s (bands at 5 k-points) and 19 s (bands at 297 k-points) on 16 vCPUs.", "r²SCAN single point with band energies (8 atoms, 96 k-points, bands at 12 k-points, spin-polarised): 27 s on 4 vCPUs (Intel Xeon).", "r²SCAN+SOC single point with band energies, 2 runs (8 atoms, 96 k-points): 6 s (with a search for the band edges over many further k-points) and 7 s (bands at 12 k-points) on 16 vCPUs (AMD EPYC).", "Together these used 94 vCPU-minutes."]}}